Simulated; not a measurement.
{"title": "Ni dissolved in hexagonal MoC", "series": ["Guests in hexagonal MoC, between the sites", "Guests in hexagonal MoC, on the C site", "Guests in hexagonal MoC, on the Mo site", "Ni in conducting carbides, between the sites", "Ni in conducting carbides, on a metal's site", "Ni in conducting carbides, on a non-metal's site"], "method": "Plane-wave PAW DFT in our DFT code, in a neutral periodic cell of the ideal crystal, of fixed size, at 0 K, with no zero-point energy or spin–orbit coupling. The learned potential PET-OMat-S 1.0 proposed starting structures, and gives none of the values. r²SCAN relaxed them with quicker settings: a 2×2×2 k-mesh, a smearing of 0.2 eV, coarser grids, larger cores for a host's late metals, and plane waves that fade out around 390 eV. r²SCAN's energies are single points at those structures, on a 6×6×6 mesh (interpolated from a coarser one) with that cutoff at 510 eV and a search for lower electronic and magnetic states, and are extrapolated from a smearing of 0.1 eV to none. PBEsol, RPBE and optB86b-vdW gave single points on the coarse mesh, with spin only where r²SCAN has moments and with those structures stretched to each one's own lattice, and take r²SCAN's correction for the mesh.", "definitions": "A solution energy is that of putting one guest atom in the crystal, and is positive where that costs energy. The guest comes from face-centred cubic Ni, whose atoms' moments, in μB, are 0.7 in r²SCAN, 0.6 in PBEsol, 0.7 in RPBE and 0.6 in optB86b-vdW. A removed host atom goes to a reservoir at either of two limits. Each is where the host meets that pure element (body-centred cubic Mo; diamond) or, if that comes first, where the other element's vacancies cost nothing. Each method has its own limits, which are named as in r²SCAN. These are outer bounds, which ignore antisites, the host's other compounds and any that the guest would form. A relaxation volume is by how much the defect would swell the crystal at a fixed shape (which the bulk modulus also assumes), from the cell's pressure. The strain energy is roughly what that swelling would take off the solution energy, and hasn't been taken off. A route's highest saddle includes the making of any vacancy, and so is its activation energy in equilibrium, along its easiest direction. Routes and sites that aren't listed aren't compared, and may be lower.", "known_errors": "These solution energies haven't been checked against measurements. Interstitials' barriers in compounds haven't been checked against measurements. In compounds, activation energies were on average 51% off the measured ones, and 9 of 10 were too high. That misses our mark for the values. In tests, a final mesh 1.6 times as dense moved 9 solution energies by 0.03 eV on average (0.9% of their size, and 0.06 eV at most). Cells of twice the size moved 15 solution energies by 0.05 eV on average (1.4% of their size, and 0.19 eV at most). VASP in our DFT code's place moved 9 solution energies by 0.01 eV on average (0.3% of their size, and 0.03 eV at most).", "host": {"name": "hexagonal MoC", "structure": "WC type", "space_group": "P-6m2 (187)", "r²SCAN lattice constants, Å": [2.912, 2.912, 2.817], "r²SCAN bulk modulus, GPa": 365, "supercell": "128 sites, at least 11.27 Å from their images", "formation energy, eV per atom": {"r²SCAN": -0.21, "PBEsol": -0.22, "RPBE": -0.18, "optB86b-vdW": -0.22}, "r²SCAN mean Bader charges, e": {"Mo": 1.34, "C": -1.34}, "r²SCAN chemical potentials, in eV from the pure elements'": {"Mo-rich": {"Mo": 0.0, "C": -0.43}, "C-rich": {"Mo": -0.43, "C": 0.0}}}, "sites": {"on the Mo site": {"solution energy, eV": {"against pure Mo": {"r²SCAN": 3.18, "PBEsol": 3.05, "RPBE": 2.9, "optB86b-vdW": 3.02}, "Mo-rich": {"r²SCAN": 3.18, "PBEsol": 3.05, "RPBE": 2.9, "optB86b-vdW": 3.02}, "C-rich": {"r²SCAN": 2.75, "PBEsol": 2.6, "RPBE": 2.53, "optB86b-vdW": 2.57}}, "agreement": "r²SCAN, PBEsol, RPBE and optB86b-vdW put its value against pure Mo from 2.90 to 3.18 eV, a spread of 9% of r²SCAN's value.", "in r²SCAN": {"guest's nearest atoms' distances, Å": {"C": [2.23, 2.23, 2.24, 2.24, 2.25, 2.25], "Mo": [2.77, 2.78, 2.89, 2.89, 2.89, 2.9, 2.9]}, "guest's Bader charge, e": 0.46, "guest's Bader volume, Å³": 10.0, "guest's moment, μB": 0.0, "relaxation volume, Å³": -2.4, "those distances in the perfect crystal, Å": {"C": [2.19, 2.19, 2.19, 2.19, 2.19, 2.19], "Mo": [2.82, 2.82]}, "guest's distance from the site, Å": 0.01, "largest move of a host atom, Å": 0.06, "strain energy of the fixed cell, eV": 0.01, "atoms around the guest (x y z from it, Å)": "C 0.00 1.72 1.42; C 0.00 1.72 -1.42; C -1.50 -0.87 1.42; C -1.50 -0.87 -1.42; C 1.51 -0.87 1.42; C 1.51 -0.87 -1.42; Mo 0.00 -0.01 2.77; Mo 0.00 -0.01 -2.78; Mo -1.44 2.51 0.00; Mo 1.44 2.51 0.00; Mo -2.89 -0.01 0.00; Mo 2.90 -0.01 0.00; Mo -1.45 -2.51 0.00; Mo 1.46 -2.51 0.00"}}, "on the C site": {"solution energy, eV": {"against pure C": {"r²SCAN": 4.82, "PBEsol": 4.73, "RPBE": 4.6, "optB86b-vdW": 4.62}, "Mo-rich": {"r²SCAN": 4.39, "PBEsol": 4.28, "RPBE": 4.24, "optB86b-vdW": 4.17}, "C-rich": {"r²SCAN": 4.82, "PBEsol": 4.73, "RPBE": 4.6, "optB86b-vdW": 4.62}}, "agreement": "r²SCAN, PBEsol, RPBE and optB86b-vdW put its value against pure C from 4.60 to 4.82 eV, a spread of 5% of r²SCAN's value.", "in r²SCAN": {"guest's nearest atoms' distances, Å": {"Mo": [2.31, 2.31, 2.31, 2.31, 2.31, 2.31], "C": [2.81, 2.81, 2.92, 2.92, 2.92, 2.92, 2.92, 2.92]}, "guest's Bader charge, e": -0.42, "guest's Bader volume, Å³": 10.7, "guest's moment, μB": 0.0, "relaxation volume, Å³": 8.3, "those distances in the perfect crystal, Å": {"Mo": [2.19, 2.19, 2.19, 2.19, 2.19, 2.19], "C": [2.82, 2.82]}, "guest's distance from the site, Å": 0.0, "largest move of a host atom, Å": 0.12, "strain energy of the fixed cell, eV": 0.06, "atoms around the guest (x y z from it, Å)": "Mo -1.54 0.89 -1.48; Mo -1.54 0.89 1.48; Mo 0.00 -1.78 -1.48; Mo 1.54 0.89 -1.48; Mo 0.00 -1.78 1.48; Mo 1.54 0.89 1.48; C 0.00 0.00 -2.81; C 0.00 0.00 2.81; C -1.44 -2.54 0.00; C -2.92 0.02 0.00; C 1.44 -2.54 0.00; C 2.92 0.02 0.00; C -1.48 2.52 0.00; C 1.48 2.52 0.00"}}, "added, as an interstitial": {"solution energy, eV": {"r²SCAN": 5.0, "PBEsol": 4.95, "RPBE": 5.0, "optB86b-vdW": 4.96}, "agreement": "r²SCAN, PBEsol, RPBE and optB86b-vdW put it from 4.95 to 5.00 eV, a spread of 1% of r²SCAN's value.", "in r²SCAN": {"form": "The guest lies off the sites, 1.68 Å from the nearest.", "guest's nearest atoms' distances, Å": {"C": [1.83, 1.83, 1.83], "Mo": [2.32, 2.32, 2.33, 2.33, 2.33, 2.33]}, "guest's Bader charge, e": -0.18, "guest's Bader volume, Å³": 8.2, "guest's moment, μB": 0.0, "relaxation volume, Å³": 13.1, "atoms around the guest (x y z from it, Å)": "C 0.00 -1.83 0.00; C -1.58 0.92 0.00; C 1.58 0.92 0.00; Mo 0.00 1.80 -1.47; Mo 0.00 1.80 1.47; Mo 1.56 -0.90 -1.47; Mo -1.56 -0.90 -1.47; Mo -1.56 -0.90 1.47; Mo 1.56 -0.90 1.47; C 0.00 -1.70 -2.82; C -1.47 0.85 -2.82; C 1.47 0.85 -2.82; C -1.47 0.85 2.82; C 1.47 0.85 2.82; C 0.00 -1.70 2.82; C -2.94 -1.70 0.00; C 2.94 -1.70 0.00; C 0.00 3.40 0.00", "strain energy of the fixed cell, eV": 0.15}}}, "compared": {"Mo-rich": {"lowest of these sites": {"r²SCAN": "Mo site", "PBEsol": "Mo site", "RPBE": "Mo site", "optB86b-vdW": "Mo site"}, "each route's highest saddle over the guest on its lowest site, eV": {"as an interstitial": {"r²SCAN": 4.57, "PBEsol": 4.38, "RPBE": 4.54, "optB86b-vdW": 4.47}, "by Mo vacancies": {"r²SCAN": 8.23, "PBEsol": 8.84, "RPBE": 7.88, "optB86b-vdW": 8.54}, "by C vacancies": {"r²SCAN": 4.62, "PBEsol": 4.45, "RPBE": 4.3, "optB86b-vdW": 4.4}}, "lowest of these routes": {"r²SCAN": "as an interstitial", "PBEsol": "as an interstitial", "RPBE": "by C vacancies", "optB86b-vdW": "by C vacancies"}}, "C-rich": {"lowest of these sites": {"r²SCAN": "Mo site", "PBEsol": "Mo site", "RPBE": "Mo site", "optB86b-vdW": "Mo site"}, "each route's highest saddle over the guest on its lowest site, eV": {"as an interstitial": {"r²SCAN": 5.0, "PBEsol": 4.83, "RPBE": 4.91, "optB86b-vdW": 4.92}, "by Mo vacancies": {"r²SCAN": 7.8, "PBEsol": 8.39, "RPBE": 7.51, "optB86b-vdW": 8.09}, "by C vacancies": {"r²SCAN": 5.9, "PBEsol": 5.8, "RPBE": 5.41, "optB86b-vdW": 5.75}}, "lowest of these routes": {"r²SCAN": "as an interstitial", "PBEsol": "as an interstitial", "RPBE": "as an interstitial", "optB86b-vdW": "as an interstitial"}}}, "run_times": ["r²SCAN relaxation of the perfect supercell, in our DFT code (128 atoms): 54 s on 16 vCPUs (AMD EPYC).", "r²SCAN single points at the full cutoff, on the fine mesh with a search for lower electronic states, and on the coarse mesh, in our DFT code, 6 runs (128 to 129 atoms): 404 to 1,418 s each on 16 vCPUs (AMD EPYC, Intel Xeon).", "single points in PBEsol, RPBE, optB86b-vdW, in our DFT code, 4 runs (128 to 129 atoms): 146 to 3,744 s each on 8 vCPUs (AMD EPYC, Intel Xeon).", "relaxations of a reference crystal or molecule in each functional, in our DFT code, 8 runs (1 to 8 atoms): 5 to 45 s each on 8 vCPUs (AMD EPYC).", "a search for single sites' forms with the learned potential PET-OMat-S 1.0, which only proposes structures, 2 runs (128 atoms): 41 to 51 s each on 4 vCPUs (AMD EPYC).", "r²SCAN relaxations of one site, in our DFT code, 2 runs (128 atoms): 322 to 370 s each on 8 vCPUs (AMD EPYC, Intel Xeon).", "a search for forms and paths with the learned potential PET-OMat-S 1.0, which only proposes structures (129 atoms): 7,497 s on 8 vCPUs (AMD EPYC).", "a stretch of the search for the lowest path, which is many r²SCAN relaxations and elastic bands, in our DFT code, 5 runs (129 atoms): 1,881 to 4,066 s each on 16 vCPUs (AMD EPYC, Intel Xeon).", "single points in HSE06, in our DFT code (129 atoms): 111 s on one H100."]}